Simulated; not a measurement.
{"formula": "Cu2Al2Te3S", "space_group": "C2", "property": "point defect", "of": {"defect": "Mg on Al's site"}, "method": {"name": "r²SCAN+rVV10 supercell at one k-point, searched from several starting structures in PBEsol, corrected for its size, and set against HSE06's band edges", "program": "VASP 6.6.1, with our DFT code for the band edges and the permittivity, and pydefect 0.10.1 for the correction", "known_error": "Twenty-four acceptors' levels were 0.26 eV from measured ones on average, and mostly too deep; formation energies were 0.5 eV off for Schottky and Frenkel pairs, nearly all in halides, and a like calculation of neutral oxygen vacancies was 0.8 eV off."}, "notes": ["Charges from +1 to −1 were calculated, in a supercell of 48 atoms whose images lie 10.9 Å apart. There, at one mean-value k-point, away from Γ, VASP relaxed eight defect structures with PBEsol, and then, with r²SCAN+rVV10, the best at each charge that the defect held. A relaxation stops, often at its first step in the second functional, once it is predicted to gain under 4 meV more in the first or 8 meV in the second, and that gain is counted. One that runs out of steps may have up to 50 meV left. The size correction (after Kumagai and Oba) uses a static permittivity of 9.6 to 10.1 by axis.", "Only the nearest neighbours are listed, so longer bonds may be left out.", "The remaining notes are on the crystal's structure and ground state.", "r²SCAN+rVV10 puts Cu's and Ag's filled d levels too high, so such a compound's gap is typically 0.6 to 1.1 eV too narrow, and can close."], "caution": "Some of these results are doubtful; see the notes after them.", "structure": {"cell": {"a": 12.879, "b": 5.823, "c": 5.836, "beta": 116.21}, "sites": [["Cu", "4c", 0.1137, 0, 0.8369], ["Al", "4c", 0.1178, 0.4522, 0.387], ["Te", "2a", 0, 0.7277, 0], ["Te", "4c", 0.2496, 0.7212, 0.7611], ["S", "2b", 0, 0.229, 0.5]], "relaxed_in": "r²SCAN+rVV10", "starting_structure": "a calculated one from the Open Quantum Materials Database"}, "values": {"host_band_gap_eV": 2.06, "stable_charges": [0, -1], "transition_levels": [{"charges": "0/-1", "above_valence_band_eV": 0.06, "below_conduction_band_eV": 2.0, "kind": "shallow acceptor"}], "formation_energy_with_fermi_level_at_valence_band_top_eV": {"0": 1.23, "-1": 1.29}, "formation_energy_with_fermi_level_in_mid_gap_eV": 0.26, "growth_for_these_energies": {"favours_the_defect": "most", "chemical_potentials_from_elements_at_0_K_eV": {"Mg": -2.13, "Al": -1.2}, "in_equilibrium_with": ["the phases into which the crystal would decompose, in its place", "elemental Cu", "solid Cu₇Te₄ from OQMD", "solid CuAl₅S₈ from the Materials Project", "solid CuAlTe₂ from the Materials Project", "solid MgAl₂S₄ from the Materials Project"]}}, "ground_state": {"method": "r²SCAN+rVV10", "program": "our DFT code", "energy_above_hull_meV_per_atom": 33, "magnetic_order": "none"}, "notes_on_the_results": {"notes": ["Aligned by the mean electrostatic potential, HSE06's valence-band top lies 0.55 eV below r²SCAN+rVV10's, and its conduction-band bottom 0.09 eV above r²SCAN+rVV10's, whose gap is 1.42 eV with the supercell's settings. These values leave out spin–orbit coupling, which narrows the ground state's gap by 0.07 eV. Unless it is said below, a deep level stays put while those edges move, so its depth changes by that edge's shift.", "The level (0/−1) is shallow: no deeper state of its hole was found by a search that began in PBEsol, and a hydrogen-like model with a calculated band mass of 0.42 free-electron masses binds it by roughly 0.059 eV.", "At a charge of −1, it has 1 S at 2.41 Å and 3 Te at 2.71 to 2.74 Å, where Al had 1 S at 2.30 Å and 3 Te at 2.60 to 2.64 Å.", "These energies put the crystal 33 meV per atom above its competing phases of other formulas, so it is taken as level with them, which narrows the chemical potentials' range or fixes them.", "With the Fermi level less than 0.77 eV below the conduction-band bottom its energy is below zero, so it would form until it had pushed the Fermi level back."]}, "run_times": {"this_property": ["Our DFT code, r²SCAN single point, 2 runs (8 atoms): 8 s (48 k-points) and 55 s (200 k-points) on 4 vCPUs.", "Our DFT code, r²SCAN single point with band energies, 3 runs (8 atoms): from 7 s (48 k-points, bands at 20 k-points) to 31 s (48 k-points, bands at 106 k-points) on 4 vCPUs, summing to 51 s.", "Our DFT code, HSE06 single point with band energies (8 atoms, 75 k-points, bands at 3 k-points): 91 s on 16 vCPUs (AMD EPYC).", "Our DFT code, r²SCAN DFPT Γ-point phonons, permittivity and Born charges with their ground state (8 atoms, 128 k-points, further k-points of its own for the field's response): 1.9 min on 16 vCPUs (AMD EPYC).", "pydefect, finite-size charge corrections, 7 runs: 2 to 3 s each on 4 vCPUs (AMD EPYC), summing to 15 s.", "Its runs, timed or not, include those on the perfect crystal, and any on an element, but not those behind its hull of competing phases."]}}